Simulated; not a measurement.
{"formula": "Cs2TlScF6", "space_group": "Fm-3m", "property": "spin–orbit splittings at the band edges", "method": {"name": "r²SCAN with spin–orbit coupling", "program": "dft", "known_error": "In our tests on 11 semiconductors with no atom heavier than tellurium, r²SCAN's split-off energies were typically 5% under the measured ones (in Carrier and Wei, arXiv:cond-mat/0403409), while its gaps are usually too narrow, and its spin splittings have had only one test against measurement (Sakano et al., arXiv:1205.3005)."}, "notes": ["The bands, and so the gap, were made self-consistent with spin–orbit coupling, with no atom moved.", "The crystal has an inversion, which with time reversal keeps every level twofold, so no band's spins are split.", "Coordinates of k are in the reciprocal axes of the conventional cell.", "The remaining notes are on the crystal's structure and ground state.", "The gap of a halide in r²SCAN is typically 25 to 35% too narrow, by our tests.", "With spin–orbit coupling a gap in r²SCAN is usually too narrow, so it needn't be nearer the real one than the gap without."], "values": {"r²SCAN_gap_without_the_coupling_eV": 5.57, "r²SCAN_gap_with_the_coupling_eV": 5.19, "valence_top_at": "L", "conduction_bottom_at": "near k = (0.42, 0, 0)", "valence_spin_splitting_meV": 0, "valence_spin_splitting_coefficient_α_eV_Å": 0, "conduction_spin_splitting_meV": 0, "conduction_spin_splitting_coefficient_α_eV_Å": 0}, "structure": {"cell": {"a": 9.37}, "sites": [["Cs", "8c", 0.25, 0.25, 0.25], ["Tl", "4a", 0, 0, 0], ["Sc", "4b", 0.5, 0.5, 0.5], ["F", "24e", 0.2846, 0, 0]], "relaxed_in": "r²SCAN", "starting_structure": "a calculated one from the Materials Project"}, "ground_state": {"method": "r²SCAN", "program": "dft", "energy_above_hull_meV_per_atom": 0, "magnetic_order": "none"}, "notes_on_the_results": {"notes": ["Without the coupling, neither edge is a threefold level that lies clear of the other bands, so no split-off energy is given."]}, "run_times": {"this_property": ["r²SCAN+SOC single point with band energies (10 atoms, 4×4×4 k-mesh, with a search for the band edges over many further k-points): 5 s on 16 vCPUs (AMD EPYC)."]}}